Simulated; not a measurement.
{"material": "amorphous SiO₂/largely crystalline HfO₂ with an oxide layer of 75% In and 25% Ta", "family": "dipole layers between amorphous silica and largely crystalline hafnia", "design": {"dopant": "Ta", "codopant": "In", "share": 75}, "added_cations_1e14_per_cm2": {"In": 5.44, "Ta": 1.81}, "method": "Learned potentials made this structure. NEP89 quenched the two films, and PET-MAD relaxed them, and then, with every mass set to 25 u, melted the middle of the stack at 5000 K, held it at 3200 K for 4.5 ps, cooled it to 1400 K in 9 ps and then to 100 K, and relaxed it. r²SCAN at 500 eV (PAW, Γ point, dipole correction) then relaxed it for up to 12 steps, towards 0.12 eV/Å. Atoms tagged 0 stayed where the potentials put them, and those tagged 2 moved as one body. The undoped stacks' and crystalline oxides' values were calculated beforehand in the DFT code, with the same PAW files. A threshold shift is the vacuum step of a blank, which is the same stack with a layer of HfO₂, less this stack's.", "check_against_measurements": "This method missed its check: for six elements, differences between mean shifts were 0.32 V off, where 0.25 was allowed and predicting no change gives 0.44. That supports a large change's direction, and not its size. The other quantities are unchecked. No measured shift was compared for In.", "limits": "There is no silicon channel, gate metal or fixed charge, and the layer was put at the interface by hand. The potentials have no explicit long-range electrostatics. PET-MAD's energies favour large dipoles more than r²SCAN's do, so it probably exaggerates differences between layers. The slab's free faces can set its gap. The melt's height is fixed by an assumed volume for each oxide, which the added thickness mostly repeats.", "note": "This is one small glass. Its step scatters from glass to glass by 0.6 to 1.2 V, depending on the layer, so only the mean of many is a prediction. A state's shares are as the DFT code divides it among the atoms, and another division would give other shares.", "zero_of_the_shifts": "The blank only adds HfO₂ to HfO₂, which should shift nothing, yet its vacuum step lies 0.26 ± 0.05 V from that of the stack with no layer, for an unknown cause. So the zero of these shifts is unsure by about that much, and those from the blank were mostly more negative than the measured ones. This layer's mean shift is negative from the blank and positive from the stack with no layer, so the calculation doesn't show which way it moves a threshold.", "threshold_shift_of_all_cells_V": {"mean": -0.159, "standard_error": 0.066, "cells": 127, "mean_from_the_stack_with_no_layer": 0.106}, "r2SCAN": {"vacuum_step_hafnia_less_silica_eV": -1.736, "slab_gap_eV": 3.191, "highest_filled_state_shares": {"O": 0.94, "Si": 0.0, "Hf": 0.05, "In": 0.0, "Ta": 0.0}, "lowest_empty_state_shares": {"O": 0.52, "Si": 0.02, "Hf": 0.23, "In": 0.22, "Ta": 0.01}, "threshold_shift_V": 0.061, "largest_force_left_eV_per_angstrom": 0.118, "dopants": {"In": {"effective_coordination_number": 4.75, "oxygen_bond_angstrom": 2.115, "share_of_its_oxygens_on_Si": 0.29, "share_of_its_oxygens_on_Hf": 0.54}, "Ta": {"effective_coordination_number": 5.11, "oxygen_bond_angstrom": 1.937, "share_of_its_oxygens_on_Si": 0.09, "share_of_its_oxygens_on_Hf": 0.45}}, "Si_O_Si_bridges": 44, "oxygens_on_one_Si": 8, "O_O_bonds": 0}, "structure_from_the_learned_potentials": {"cell_angstrom": [10.5, 10.5, 30.0], "elements": "O O O Si O O O Si Si Si O O O O Si O O O O O O O O O O Si Si O O O Si Si O Si O O Si O O O Si Si Si O Si O O Si O O O O O O O O Si O Si O O Si Si O Si O Si Si O Si O O O Hf O O Hf O O Hf O O O Hf O O Hf Hf Hf O O Hf Hf O O O Hf Hf O O O O O O O Hf O Hf Hf Hf O O O O O O O Hf O O Hf O O Hf O Hf O O O Hf Hf O Hf O O O O O O O O Hf Hf O O O O In O O O In O Ta In O Ta O O In In O O O O In", "tags": "1001110110101101100000101001101011100010000010100111001000101100001101112212211111121222211122112122221221111212122211112211211111112121122221211111111111111111111111", "positions_angstrom": [[8.323, 9.574, 12.435], [8.244, 7.063, 5.49], [1.873, 1.411, 7.309], [3.586, 5.497, 11.317], [4.473, 8.859, 14.69], [2.463, 6.296, 10.47], [1.326, 9.439, 7.578], [6.709, 5.895, 11.046], [9.676, 2.724, 9.894], [7.905, 9.722, 8.786], [0.355, 9.336, 17.717], [9.821, 8.393, 6.768], [5.733, 9.317, 12.386], [1.17, 2.695, 13.521], [4.308, 3.884, 6.699], [0.505, 9.041, 11.839], [5.848, 2.997, 10.233], [9.495, 9.501, 9.115], [7.973, 9.884, 5.575], [5.726, 4.216, 5.975], [7.394, 2.097, 5.842], [3.8, 10.243, 7.804], [10.077, 0.641, 13.116], [7.485, 3.846, 7.892], [7.291, 5.86, 9.538], [7.238, 3.66, 6.279], [0.405, 1.994, 7.059], [0.238, 2.417, 11.07], [7.217, 4.517, 11.769], [1.698, 5.361, 8.045], [4.614, 1.361, 14.89], [2.68, 9.256, 8.426], [3.495, 3.939, 10.811], [1.988, 9.651, 11.523], [8.261, 2.222, 10.489], [7.784, 0.582, 7.905], [1.443, 4.853, 6.515], [3.001, 4.612, 6.004], [3.26, 5.528, 12.881], [8.394, 4.509, 5.5], [8.338, 4.94, 8.75], [3.43, 1.327, 7.699], [1.965, 6.646, 8.984], [0.536, 7.417, 9.042], [7.074, 8.894, 11.636], [4.382, 4.26, 8.302], [9.477, 4.32, 9.712], [0.031, 8.687, 8.171], [7.431, 8.528, 7.747], [2.347, 9.611, 9.965], [1.934, 0.712, 11.96], [6.742, 1.984, 12.587], [0.649, 3.451, 6.422], [0.347, 5.81, 5.712], [7.06, 9.558, 10.144], [4.195, 2.248, 6.612], [9.213, 5.822, 6.027], [9.158, 5.789, 7.654], [7.03, 2.918, 11.336], [9.852, 1.128, 6.178], [4.206, 0.651, 13.493], [0.698, 1.623, 12.388], [8.248, 0.815, 6.351], [3.086, 7.684, 8.366], [8.273, 8.459, 6.332], [10.147, 2.132, 8.454], [4.387, 9.537, 13.255], [4.406, 3.3, 9.629], [3.798, 1.894, 9.171], [9.881, 9.459, 12.943], [3.149, 8.954, 12.381], [5.091, 6.024, 11.007], [9.285, 1.097, 22.234], [5.362, 9.934, 22.935], [8.498, 0.168, 15.834], [4.088, 2.791, 24.132], [5.561, 6.254, 22.622], [2.176, 3.83, 15.817], [9.608, 7.863, 21.816], [2.245, 1.039, 20.493], [10.129, 4.076, 16.869], [1.517, 6.495, 20.611], [4.452, 6.268, 20.295], [2.981, 7.817, 23.879], [9.543, 7.096, 19.309], [1.193, 4.467, 22.439], [5.455, 2.721, 22.592], [7.915, 1.054, 23.77], [0.523, 6.463, 22.422], [0.218, 4.297, 19.289], [1.049, 9.68, 20.472], [4.098, 0.792, 18.016], [2.741, 4.47, 23.742], [3.542, 9.772, 24.327], [9.123, 3.923, 21.912], [4.714, 2.76, 18.094], [0.122, 2.665, 22.699], [1.053, 8.067, 19.055], [6.16, 8.203, 23.424], [7.01, 6.042, 24.119], [3.947, 4.374, 22.096], [6.475, 4.44, 22.215], [2.963, 7.954, 18.454], [8.875, 9.575, 23.732], [1.286, 8.412, 22.969], [6.726, 2.972, 18.207], [3.63, 0.893, 16.086], [9.786, 0.403, 17.307], [9.232, 3.176, 20.04], [8.136, 7.676, 23.294], [3.766, 10.303, 19.785], [9.284, 2.724, 24.252], [0.349, 1.775, 16.367], [1.61, 2.8, 24.304], [1.711, 6.226, 24.183], [1.265, 0.808, 22.764], [6.099, 9.39, 20.649], [7.969, 8.061, 20.009], [6.316, 4.374, 16.847], [7.983, 9.596, 18.35], [10.372, 9.904, 22.171], [4.014, 7.844, 22.221], [0.125, 5.205, 14.458], [2.898, 4.95, 20.307], [6.298, 0.111, 24.51], [3.61, 8.035, 16.271], [6.868, 8.136, 15.826], [6.407, 7.416, 18.783], [8.793, 6.354, 16.565], [4.66, 8.181, 19.587], [6.774, 9.794, 16.69], [8.741, 9.832, 20.701], [8.047, 4.368, 23.617], [2.13, 1.322, 18.477], [6.578, 0.993, 22.206], [2.874, 2.876, 20.526], [0.784, 6.533, 17.588], [6.808, 2.807, 24.1], [9.44, 6.1, 23.63], [3.964, 0.995, 22.256], [4.166, 6.082, 24.141], [7.286, 0.489, 19.983], [2.84, 1.19, 23.903], [7.003, 2.546, 20.213], [4.559, 2.995, 14.751], [4.862, 9.346, 17.535], [6.255, 0.911, 18.214], [7.875, 1.199, 14.061], [8.152, 4.485, 18.81], [0.356, 2.1, 20.661], [1.949, 7.784, 15.462], [2.907, 3.853, 13.853], [8.779, 1.689, 18.635], [0.027, 3.477, 15.099], [6.657, 6.41, 16.825], [8.922, 2.906, 14.479], [9.717, 5.597, 18.036], [4.534, 6.306, 16.344], [6.132, 0.878, 15.312], [0.079, 7.07, 15.372], [4.131, 4.3, 16.704], [7.24, 6.985, 21.553], [9.898, 8.628, 14.265], [7.272, 7.283, 11.678], [2.84, 4.632, 18.368], [1.435, 3.162, 17.804]]}, "structure_after_r2SCAN": {"cell_angstrom": [10.5, 10.5, 30.0], "elements": "O O O Si O O O Si Si Si O O O O Si O O O O O O O O O O Si Si O O O Si Si O Si O O Si O O O Si Si Si O Si O O Si O O O O O O O O Si O Si O O Si Si O Si O Si Si O Si O O O Hf O O Hf O O Hf O O O Hf O O Hf Hf Hf O O Hf Hf O O O Hf Hf O O O O O O O Hf O Hf Hf Hf O O O O O O O Hf O O Hf O O Hf O Hf O O O Hf Hf O Hf O O O O O O O O Hf Hf O O O O In O O O In O Ta In O Ta O O In In O O O O In", "tags": "1001110110101101100000101001101011100010000010100111001000101100001101112212211111121222211122112122221221111212122211112211211111112121122221211111111111111111111111", "positions_angstrom": [[8.48, 9.574, 12.333], [8.244, 7.063, 5.49], [1.873, 1.411, 7.309], [3.619, 5.526, 11.289], [4.648, 9.07, 14.708], [2.46, 6.289, 10.467], [1.326, 9.439, 7.578], [6.718, 5.949, 11.018], [9.702, 2.755, 9.888], [7.905, 9.722, 8.786], [0.605, 9.65, 17.781], [9.821, 8.393, 6.768], [5.872, 9.468, 12.417], [1.299, 2.848, 13.499], [4.308, 3.884, 6.699], [0.644, 9.166, 11.878], [5.855, 2.971, 10.266], [9.495, 9.501, 9.115], [7.973, 9.884, 5.575], [5.726, 4.216, 5.975], [7.394, 2.097, 5.842], [3.8, 10.243, 7.804], [10.14, 0.8, 13.081], [7.485, 3.846, 7.892], [7.319, 5.899, 9.523], [7.238, 3.66, 6.279], [0.405, 1.994, 7.059], [0.292, 2.518, 11.054], [7.218, 4.568, 11.74], [1.698, 5.361, 8.045], [4.832, 1.525, 14.915], [2.68, 9.256, 8.426], [3.526, 3.95, 10.821], [2.107, 9.786, 11.534], [8.292, 2.258, 10.49], [7.784, 0.582, 7.905], [1.443, 4.853, 6.515], [3.001, 4.612, 6.004], [3.361, 5.579, 12.863], [8.394, 4.509, 5.5], [8.338, 4.94, 8.75], [3.43, 1.327, 7.699], [1.965, 6.646, 8.984], [0.536, 7.417, 9.042], [7.157, 8.946, 11.637], [4.382, 4.26, 8.302], [9.488, 4.344, 9.705], [0.031, 8.687, 8.171], [7.431, 8.528, 7.747], [2.397, 9.654, 9.968], [2.031, 0.857, 11.943], [6.885, 2.077, 12.649], [0.649, 3.451, 6.422], [0.347, 5.81, 5.712], [7.064, 9.576, 10.136], [4.195, 2.248, 6.612], [9.213, 5.822, 6.027], [9.158, 5.789, 7.654], [7.07, 2.96, 11.341], [9.852, 1.128, 6.178], [4.363, 0.845, 13.514], [0.796, 1.77, 12.378], [8.248, 0.815, 6.351], [3.086, 7.684, 8.366], [8.273, 8.459, 6.332], [10.147, 2.132, 8.454], [4.534, 9.725, 13.27], [4.423, 3.294, 9.633], [3.798, 1.894, 9.171], [9.985, 9.601, 12.929], [3.292, 9.142, 12.4], [5.103, 6.06, 10.917], [9.586, 1.433, 22.272], [5.662, 10.269, 22.973], [8.742, 0.491, 15.92], [4.389, 3.127, 24.17], [5.862, 6.59, 22.66], [2.428, 4.065, 15.775], [9.912, 8.201, 21.86], [2.548, 1.358, 20.539], [10.416, 4.43, 16.871], [1.805, 6.816, 20.646], [4.73, 6.577, 20.314], [3.282, 8.152, 23.917], [9.818, 7.401, 19.37], [1.494, 4.803, 22.477], [5.756, 3.057, 22.63], [8.216, 1.39, 23.808], [0.824, 6.799, 22.46], [0.502, 4.606, 19.31], [1.328, 10.012, 20.514], [4.36, 1.084, 18.036], [3.042, 4.806, 23.78], [3.843, 10.107, 24.365], [9.421, 4.253, 21.947], [4.972, 3.047, 18.051], [0.424, 3.001, 22.737], [1.32, 8.381, 19.106], [6.461, 8.538, 23.462], [7.31, 6.377, 24.158], [4.248, 4.71, 22.135], [6.776, 4.775, 22.253], [3.231, 8.291, 18.512], [9.176, 9.911, 23.771], [1.588, 8.748, 23.007], [6.987, 3.276, 18.259], [3.832, 1.104, 16.112], [10.031, 0.713, 17.386], [9.523, 3.504, 20.076], [8.437, 8.012, 23.332], [4.055, 10.632, 19.826], [9.585, 3.06, 24.29], [0.574, 2.09, 16.43], [1.911, 3.136, 24.342], [2.012, 6.561, 24.221], [1.566, 1.144, 22.802], [6.365, 9.709, 20.694], [8.257, 8.39, 20.042], [6.582, 4.669, 16.879], [8.275, 9.921, 18.414], [10.673, 10.24, 22.209], [4.316, 8.18, 22.259], [0.339, 5.488, 14.458], [3.178, 5.257, 20.32], [6.6, 0.447, 24.548], [3.829, 8.322, 16.338], [7.107, 8.436, 15.836], [6.69, 7.745, 18.805], [9.055, 6.688, 16.615], [4.943, 8.488, 19.637], [7.046, 10.055, 16.767], [9.007, 10.16, 20.759], [8.348, 4.703, 23.656], [2.409, 1.632, 18.52], [6.879, 1.328, 22.244], [3.162, 3.202, 20.555], [1.057, 6.847, 17.655], [7.11, 3.142, 24.138], [9.74, 6.436, 23.668], [4.266, 1.33, 22.294], [4.467, 6.418, 24.179], [7.538, 0.81, 20.058], [3.141, 1.526, 23.941], [7.23, 2.877, 20.264], [4.817, 3.16, 14.754], [5.123, 9.646, 17.56], [6.512, 1.214, 18.282], [8.1, 1.483, 14.141], [8.428, 4.797, 18.839], [0.642, 2.43, 20.697], [2.157, 8.111, 15.54], [3.138, 3.859, 13.808], [9.022, 2.023, 18.688], [0.258, 3.769, 15.11], [6.909, 6.701, 16.823], [9.13, 3.198, 14.531], [9.981, 5.915, 18.072], [4.764, 6.598, 16.402], [6.341, 1.046, 15.348], [0.321, 7.347, 15.393], [4.387, 4.579, 16.673], [7.532, 7.327, 21.589], [10.04, 8.871, 14.308], [7.256, 7.324, 11.69], [3.117, 4.937, 18.373], [1.709, 3.464, 17.817]]}, "run_times": ["melt and quench of 2 cells with the learned potential PET-MAD, 64 runs (166 atoms): 2,047 to 6,101 s each on 4 vCPUs (AMD EPYC, Intel Xeon).", "r²SCAN relaxation, 128 runs (166 atoms): 127 to 1,337 s each on 16 vCPUs (AMD EPYC, Intel Xeon).", "HSE06 single point, 4 runs (166 atoms): 655 to 1,292 s each on 16 vCPUs (AMD EPYC, Intel Xeon)."]}